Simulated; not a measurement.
{"reaction": "Ti(NEt2)(OMe)3 → Ti(NHEt)(OMe)3 + C2H4", "what": "Loss of an alkene from NEt2 in (diethylamido)trimethoxotitanium, in the gas", "ligands": {"NEt2": "diethylamido", "OMe": "methoxo", "NHEt": "ethylamido"}, "about": "Each species is calculated as one uncharged molecule in vacuum, in its lowest form found, whatever its form in a real solid, liquid or vapour. Molecules are chosen to fill series, and some have never been made.", "series": ["Loss of an alkene from NEt2 in M(NEt2)(OMe)3, in the gas", "Loss of an alkene from X in Ti(OMe)3X, in the gas", "Loss of an alkene from NEt2 in Ti(NEt2)Z3, in the gas"], "method": {"program": "The DFT code, in Gaussian basis sets, with all electrons and scalar relativity (X2C).", "structures": "Shapes, conformers and spins were searched with the learned potential OrbMol-v2. The lowest few of each spin were then relaxed in PBE0-D3(BJ), which also gave the harmonic vibrations. That used x2c-TZVPPall on C and H, and the energies' basis on other atoms.", "energies": "Single points on those structures, each with a search for lower electronic states, in x2c-TZVPPall (quadruple zeta from K on) with added diffuse functions, and with no counterpoise correction. Open shells are unrestricted, and so is a singlet where that lowers it. Each species has the spin that is lowest in ωB97M-V, which is the main method. ωB97M(2) is a double hybrid.", "CCSD(T)": "On restricted Hartree–Fock orbitals, in x2c-TZVPPall, plus MP2's change on going to x2c-QZVPPall with added diffuse functions. Hf to Hg instead have cc-pwCVTZ-PP and cc-pwCVQZ-PP, with core potentials. The valence is correlated, with any shells just under it, and the rest is frozen. It isn't extrapolated to a complete basis.", "thermal_terms": "An ideal gas at 1 bar, of rigid rotors with PBE0-D3(BJ)'s unscaled harmonic vibrations. The entropy of modes under about 100 cm⁻¹ is damped by Grimme's formula. Only one conformer counts, so entropies and free energies of floppy molecules are rough. All the methods share these terms, and the spin–orbit shift.", "charges_and_bond_orders": "Intrinsic charges and spin populations come from the DFT code's own form of intrinsic atomic orbitals, and bond orders are Wiberg–Mayer indices in similar orbitals.", "spin_orbit_coupling": "Only degenerate radicals' first-order lowering is counted, from their PBE0 orbitals, or for a free atom from the DFT code's built-in PBE atom."}, "check_against_measurements": "This kind of step is unchecked, as the check had no such case. On 16 measured enthalpies of reductive elimination (of H2, CH4, SiH4 or a halogen, mostly from groups 13 and 14), ωB97M-V is off by a mean of 11 kJ/mol (3.7%), and passes the marks that were set beforehand.", "check_of_the_search": "Of 139 random reactions that were searched again, with 2.5 times the effort and other random starts, 0 of 263 species and 2 of 32 saddles came out over 4 kJ/mol lower. The largest fall in a barrier was 41 kJ/mol (13%). The reaction enthalpies moved by a mean of 0.1 kJ/mol (0.04%). That leaves out 1 whose repeat hadn't ended.", "products_less_reactants": {"enthalpy_at_298_K_kJ_per_mol": {"ωB97M-V": 79.8, "PBE0-D3(BJ)": 94.4, "r²SCAN-D4": 85.9, "ωB97M(2)": 84.8, "CCSD(T)": 81.4}, "agreement": "The 5 values agree on its sign. They span 15 kJ/mol, or 18% of ωB97M-V's.", "its_parts_kJ_per_mol": {"ωB97M-V electronic energy": 90.9, "spin–orbit shift": 0.0, "PBE0-D3(BJ) zero-point energy": -14.4, "heating to 298 K": 3.3}, "PBE0-D3(BJ)_entropy_at_298_K_J_per_mol_K": 171, "ωB97M-V_Gibbs_energy_at_1_bar_kJ_per_mol": {"298 K": 29, "500 K": -7, "700 K": -42}, "D3(BJ)_dispersion's_part_of_PBE0's_value_kJ_per_mol": 16.4}, "barrier": {"path": "One step, in the reactant's spin, in which a hydrogen moves from the alkyl group's second carbon to the ligand's donor atom, whose bond to that group breaks. No other mechanism was searched, and one may be faster.", "search": "It's the lowest found in 48 tries with the learned potential OrbMol-v2, refined in PBE0-D3(BJ). Only the potential's own saddle, which lies close by, was followed downhill to both sides.", "check_against_measurements": "This kind of step is unchecked, as the check had no such case. A check on 9 measured activation energies (of β-hydride elimination from alkyls of B, Al and Ga, and of the decay of SiH4, Si2H6 and GeH4) missed its marks, as only 5 gave a saddle in PBE0. With ωB97M-V added for such saddles, 9 of the same cases give one, and ωB97M-V is off by a mean of 10 kJ/mol (6.3%), and most on Si2H6, whose saddle lies under its products. Its changes between like molecules are 83% off, and too few are clear for a verdict.", "from_the_separate_reactants_to_the_saddle_without_tunnelling": {"enthalpy_at_298_K_kJ_per_mol": {"ωB97M-V": 277.7, "PBE0-D3(BJ)": 269.8, "r²SCAN-D4": 261.6, "ωB97M(2)": 277.0, "CCSD(T)": 275.1}, "agreement": "The 5 values agree on its sign. They span 16 kJ/mol, or 6% of ωB97M-V's.", "its_parts_kJ_per_mol": {"ωB97M-V electronic energy": 293.4, "spin–orbit shift": 0.0, "PBE0-D3(BJ) zero-point energy": -15.1, "heating to 298 K": -0.6}, "PBE0-D3(BJ)_entropy_at_298_K_J_per_mol_K": -5, "ωB97M-V_Gibbs_energy_at_1_bar_kJ_per_mol": {"298 K": 279, "500 K": 280, "700 K": 280}, "D3(BJ)_dispersion's_part_of_PBE0's_value_kJ_per_mol": -3.4}, "saddle_in_PBE0-D3(BJ)": {"imaginary_wavenumber_cm⁻¹": 834, "breaking": [{"bond": "C–H", "length_Å": 1.733, "order": 0.28}, {"bond": "N–C", "length_Å": 1.544, "order": 0.87}], "forming": [{"bond": "N–H", "length_Å": 1.136, "order": 0.58}], "moving_hydrogen's_intrinsic_charge_e": 0.28, "centre's_intrinsic_charge_e": 1.45, "atoms_Å": "Ti 0.000 0.000 0.000; C -1.984 -2.883 -0.386; C -1.523 -2.433 0.985; N -1.350 -0.980 1.106; C -2.678 -0.199 1.213; C -2.691 0.152 2.663; H -2.929 -2.414 -0.663; H -1.251 -2.638 -1.156; H -2.134 -3.965 -0.392; H -2.241 -2.740 1.755; H -0.568 -2.902 1.230; H -3.480 -0.865 0.888; H -2.643 0.635 0.500; H -3.533 -0.246 3.226; H -1.267 -0.726 2.210; H -2.525 1.205 2.888; C 2.780 -1.093 0.675; O 1.509 -0.937 0.127; H 3.011 -0.288 1.380; H 3.533 -1.092 -0.118; H 2.839 -2.047 1.207; C -0.286 2.743 1.479; O 0.017 1.541 0.846; H -1.345 2.770 1.749; H 0.308 2.845 2.390; H -0.064 3.583 0.814; C -1.369 0.621 -2.692; O -0.574 0.088 -1.683; H -1.329 1.714 -2.687; H -2.411 0.312 -2.560; H -1.023 0.265 -3.666"}}, "rates": {"method": "Transition-state theory for this one path, with no tunnelling or recrossing. It's capped where the step or its reverse would outrun the collisions of hard spheres 5 Å across. It's the forward rate alone, in the high-pressure limit, so a small molecule at a reactor's pressure can be far slower, and a surface far faster. The rates aren't checked against measurements, and an error of 10 kJ/mol changes one 8-fold at 300 °C. The methods share their entropies, whose error can be tenfold too, and isn't in the spread.", "200 °C": {"log10_of_the_rate_per_s": {"ωB97M-V": -17.9, "PBE0-D3(BJ)": -17.0, "r²SCAN-D4": -16.1, "ωB97M(2)": -17.8, "CCSD(T)": -17.6}, "spread_across_methods_in_powers_of_ten": 1.8, "in_ωB97M-V": {"set_by": "the saddle", "ΔH_kJ_per_mol": 278, "log10_of_the_prefactor_of_exp(−ΔH/RT)_per_s": 12.8}}, "300 °C": {"log10_of_the_rate_per_s": {"ωB97M-V": -12.4, "PBE0-D3(BJ)": -11.7, "r²SCAN-D4": -10.9, "ωB97M(2)": -12.3, "CCSD(T)": -12.2}, "spread_across_methods_in_powers_of_ten": 1.5, "in_ωB97M-V": {"set_by": "the saddle", "ΔH_kJ_per_mol": 278, "log10_of_the_prefactor_of_exp(−ΔH/RT)_per_s": 12.9}}, "400 °C": {"log10_of_the_rate_per_s": {"ωB97M-V": -8.6, "PBE0-D3(BJ)": -7.9, "r²SCAN-D4": -7.3, "ωB97M(2)": -8.5, "CCSD(T)": -8.4}, "spread_across_methods_in_powers_of_ten": 1.2, "in_ωB97M-V": {"set_by": "the saddle", "ΔH_kJ_per_mol": 278, "log10_of_the_prefactor_of_exp(−ΔH/RT)_per_s": 13.0}}}, "species": [{"species": "Ti(NEt2)(OMe)3", "name": "(diethylamido)trimethoxotitanium", "formula": "C7H19NO3Ti", "spin": "singlet", "starts_relaxed": {"by the learned potential": 72, "by DFT, until clearly higher": 2}, "in_PBE0-D3(BJ)": {"bonds_to_the_centre": [{"ligand": "NEt2", "count": 1, "distances_Å": {"Ti–N": 1.881}, "bond_order": 1.01, "relaxed_force_constant_N_per_m": 331, "ligand's_intrinsic_charge_e": -0.28}, {"ligand": "OMe", "count": 1, "distances_Å": {"Ti–O": 1.79}, "bond_order": 0.97, "relaxed_force_constant_N_per_m": 358, "ligand's_intrinsic_charge_e": -0.37}, {"ligand": "OMe", "count": 2, "distances_Å": {"Ti–O": 1.8}, "bond_order": 0.94, "relaxed_force_constant_N_per_m": 326, "ligand's_intrinsic_charge_e": -0.4}], "angles_degrees": {"N–Ti–O": [107, 108, 109], "O–Ti–O": [107, 112, 114]}, "centre's_charge_e": {"intrinsic": 1.45, "Bader": 2.26}, "dipole_moment_D": 0.69, "highest_filled_level_eV": -6.17, "orbital_gap_eV": 5.63, "zero_point_energy_kJ_per_mol": 691.3, "entropy_at_298_K_J_per_mol_K": 606, "strongest_harmonic_infrared_bands_[cm⁻¹,km/mol]": [[1169, 251], [1193, 578], [1204, 341], [1224, 279], [2998, 275]], "atoms_Å": "Ti 0.000 0.000 0.000; C -1.359 -3.598 -0.588; C -0.972 -2.747 0.613; N -1.249 -1.338 0.432; C -2.631 -0.941 0.627; C -3.012 -0.777 2.091; H -2.421 -3.501 -0.822; H -0.791 -3.293 -1.469; H -1.156 -4.654 -0.396; H -1.488 -3.119 1.508; H 0.097 -2.864 0.806; H -3.301 -1.664 0.144; H -2.804 0.009 0.107; H -4.060 -0.488 2.190; H -2.867 -1.706 2.645; H -2.392 -0.007 2.553; C 3.010 -0.563 0.463; O 1.636 -0.662 0.301; H 3.408 -1.504 0.856; H 3.269 0.237 1.164; H 3.502 -0.358 -0.494; C -0.958 2.744 0.898; O -0.388 1.479 0.950; H -1.031 3.106 -0.134; H -1.965 2.731 1.329; H -0.354 3.456 1.470; C -0.888 0.030 -2.902; O -0.236 0.416 -1.738; H -0.171 -0.365 -3.631; H -1.393 0.889 -3.357; H -1.637 -0.745 -2.703"}}, {"species": "Ti(NHEt)(OMe)3", "name": "(ethylamido)trimethoxotitanium", "formula": "C5H15NO3Ti", "spin": "singlet", "starts_relaxed": {"by the learned potential": 40, "by DFT, until clearly higher": 3}, "in_PBE0-D3(BJ)": {"bonds_to_the_centre": [{"ligand": "NHEt", "count": 1, "distances_Å": {"Ti–N": 1.886}, "bond_order": 1.03, "relaxed_force_constant_N_per_m": 327, "ligand's_intrinsic_charge_e": -0.32}, {"ligand": "OMe", "count": 2, "distances_Å": {"Ti–O": 1.796}, "bond_order": 0.95, "relaxed_force_constant_N_per_m": 333, "ligand's_intrinsic_charge_e": -0.39}, {"ligand": "OMe", "count": 1, "distances_Å": {"Ti–O": 1.786}, "bond_order": 0.98, "relaxed_force_constant_N_per_m": 375, "ligand's_intrinsic_charge_e": -0.37}], "angles_degrees": {"N–Ti–O": [108, 109], "O–Ti–O": [106, 112, 114]}, "centre's_charge_e": {"intrinsic": 1.46, "Bader": 2.28}, "dipole_moment_D": 0.47, "highest_filled_level_eV": -6.53, "orbital_gap_eV": 5.89, "zero_point_energy_kJ_per_mol": 542.8, "entropy_at_298_K_J_per_mol_K": 557, "strongest_harmonic_infrared_bands_[cm⁻¹,km/mol]": [[627, 222], [1169, 241], [1189, 344], [1201, 609], [3003, 382]], "atoms_Å": "Ti 0.000 0.000 0.000; C 1.226 -3.702 0.219; C 1.794 -2.319 0.488; N 1.293 -1.307 -0.417; H 1.481 -4.036 -0.790; H 1.622 -4.435 0.927; H 0.138 -3.687 0.304; H 1.542 -2.020 1.511; H 2.891 -2.356 0.451; H 1.598 -1.451 -1.370; C -1.816 -0.718 2.339; O -1.240 -0.729 1.075; H -2.895 -0.548 2.265; H -1.384 0.071 2.966; H -1.658 -1.680 2.837; C -1.514 1.358 -2.343; O -0.645 0.633 -1.540; H -2.556 1.101 -2.127; H -1.382 2.434 -2.188; H -1.318 1.138 -3.397; C 2.042 1.760 1.390; O 0.807 1.291 0.957; H 2.851 1.085 1.089; H 2.244 2.749 0.966; H 2.053 1.849 2.481"}}, {"species": "C2H4", "name": "ethylene", "formula": "C2H4", "smiles": "C=C", "spin": "singlet"}], "run_times": ["search over shapes, conformers and spins, with the learned potential OrbMol-v2, 3 runs (6 to 31 atoms): 14 to 663 s each on 4 vCPUs (AMD EPYC).", "PBE0-D3(BJ) relaxations and vibrations, in the DFT code (31 atoms): 695 s on 16 vCPUs (AMD EPYC).", "single points in four functionals, with PBE0's charges and bond orders, in the DFT code, 2 runs (31 atoms): 281 to 358 s each on 16 vCPUs (AMD EPYC).", "PBE0-D3(BJ) relaxations and vibrations, in the DFT code (25 atoms): 597 s on 8 vCPUs (AMD EPYC).", "single points in four functionals, with PBE0's charges and bond orders, in the DFT code (25 atoms): 201 s on 8 vCPUs (AMD EPYC).", "PBE0-D3(BJ) relaxations and vibrations, in the DFT code (6 atoms): 10 s on 4 vCPUs (AMD EPYC).", "single points in four functionals, with PBE0's charges and bond orders, in the DFT code (6 atoms): 17 s on 4 vCPUs (AMD EPYC).", "CCSD(T) in a triple-zeta basis, and MP2 in a quadruple-zeta one, in the DFT code, 3 runs (25 to 31 atoms): 40 to 69 s each on one H200.", "CCSD(T) in a triple-zeta basis, and MP2 in a quadruple-zeta one, in the DFT code (6 atoms): 5 s on 4 vCPUs (AMD EPYC).", "search for the saddle point, with the learned potential OrbMol-v2 (31 atoms): 1,290 s on 4 vCPUs (AMD EPYC).", "PBE0-D3(BJ) saddle search and vibrations, in the DFT code (31 atoms): 259 s on 16 vCPUs (AMD EPYC)."]}